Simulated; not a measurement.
{"formula": "SrAg6Sb2", "space_group": "P4/mmm", "property": "relaxed structure and formation energy", "method": {"name": "r²SCAN", "program": "dft", "known_error": "On compounds other than oxides and halides in our tests, it missed measured formation enthalpies by 0.06 eV per atom and volumes by 1.6% on average. Its competing phases and elements may have used any of our builds. Put on one zero, their energies agreed within 0.13 meV per atom in nine of ten, but about one magnetic run in fifty ended in another state."}, "notes": ["A learned potential took the relaxation's first steps, and DFT finished it. No distortion of lower symmetry was looked for, except any that an order of spins or orbitals brings, so the crystal may be unstable against one.", "The values with spin–orbit coupling rest on a further run, with no atom moved. All the others leave it out.", "The hull is built from a list of measured and predicted phases of these elements, in the same method. Most of those were relaxed by a learned potential and then loosely by DFT, which in a few left the potential's cell as it was.", "In our tests the cohesive energies of 22 transition metals missed by 0.4 eV per atom on average, and a compound carries its elements' errors in proportion.", "The states at the Fermi level are averaged over about 0.1 eV.", "A label such as Ag1 counts that element's sites, in the structure's order.", "The formation energy is relative to fcc Sr (ferromagnetic in r²SCAN, unlike the real metal; the moments lower that metal by about 8 meV per Sr atom), fcc Ag and rhombohedral Sb.", "Our list of phases has no other structure of this formula, so none was compared."], "structure": {"cell": {"a": 4.54, "c": 9.862}, "sites": [["Sr", "1a", 0, 0, 0], ["Ag", "1b", 0, 0, 0.5], ["Ag", "1d", 0.5, 0.5, 0.5], ["Ag", "4i", 0, 0.5, 0.3253], ["Sb", "2h", 0.5, 0.5, 0.1583]], "relaxed_in": "r²SCAN", "before_relaxation": {"source": "a calculated one from the Alexandria database", "space_group": "P4/mmm", "cell": {"a": 4.538, "c": 10.078}, "sites": [["Sr", "1a", 0, 0, 0], ["Ag", "1b", 0, 0, 0.5], ["Ag", "1d", 0.5, 0.5, 0.5], ["Ag", "4i", 0, 0.5, 0.3212], ["Sb", "2h", 0.5, 0.5, 0.154]]}}, "values": {"formation_energy_eV_per_atom": -0.236, "energy_above_hull_meV_per_atom": 57, "cohesive_energy_eV_per_atom": 2.91, "band_gap_eV": 0.0, "states_at_fermi_level_per_eV_per_atom": 0.3, "unenhanced_sommerfeld_coefficient_mJ_per_K2_per_mol_of_atoms": 0.71, "density_g_per_cm3": 7.99, "volume_Å3_per_atom": 22.59, "magnetic_order": "none", "formation_energy_with_spin_orbit_eV_per_atom": -0.236, "band_gap_with_spin_orbit_eV": 0.0, "states_at_fermi_level_with_spin_orbit_per_eV_per_atom": 0.31, "dimensions_of_bonding": 3, "is_polar": false, "nearest_neighbours_Å": {"Ag–Sb": 2.8, "Ag–Ag": 2.85, "Sr–Sb": 3.57}, "neighbours": {"Sr": "8 Sb at 3.57 Å and 8 Ag at 3.93 Å", "Ag1": "12 Ag (8 at 2.85 and 4 at 3.21 Å) [distorted cuboctahedron]", "Ag2": "12 Ag (8 at 2.85 and 4 at 3.21 Å)", "Ag3": "2 Sb at 2.80 Å, 9 Ag (4 at 2.85, 4 at 3.21 and 1 at 3.45 Å) and 2 Sr at 3.93 Å", "Sb": "4 Ag at 2.80 Å, 1 Sb at 3.12 Å and 4 Sr at 3.57 Å [1 more Ag at 3.37 Å]"}, "lowest_mixture_of_other_formulas": [{"formula": "Ag", "share_of_atoms": 0.556}, {"formula": "SrAgSb", "space_group": "P6_3/mmc", "share_of_atoms": 0.333, "formation_energy_eV_per_atom": -0.879, "structure_is_by_analogy": true}, {"formula": "Sb", "share_of_atoms": 0.111}], "energy_above_that_mixture_meV_per_atom": 57}, "notes_on_the_results": {"notes": ["No lower state came from starting with parallel or opposed spins."]}, "run_times": {"relaxation_and_ground_state": ["The learned potential PET-MAD, first guess at the structure, which DFT may not use (9 atoms): 14 s on 4 vCPUs (AMD EPYC).", "r²SCAN single point, 8 runs (9 atoms): from 10 s (192 k-points, light settings) to 29 s (192 k-points, spin-polarised, light settings) on 4 vCPUs (AMD EPYC), summing to 2.1 min.", "r²SCAN single point, 4 runs (18 atoms, spin-polarised, light settings): from 12 s to 17 s (both of those: 96 k-points) on 16 vCPUs (AMD EPYC), summing to 57 s.", "r²SCAN relaxation (9 atoms, 196 k-points, 4 steps): 18 s on 4 vCPUs (AMD EPYC).", "r²SCAN relaxation (9 atoms, 432 k-points, 6 steps): 17 s on 16 vCPUs (AMD EPYC).", "r²SCAN single point with band energies (9 atoms, 216 k-points, bands at 121 k-points): 10 s on 16 vCPUs (AMD EPYC).", "r²SCAN single point with density of states (9 atoms, 147 k-points, 1,176-point k-mesh for the density of states): 17 s on 4 vCPUs (AMD EPYC).", "r²SCAN+SOC single point with density of states (9 atoms, 147 k-points, 1,176-point k-mesh for the density of states): 26 s on 16 vCPUs (AMD EPYC).", "Together these used 41 vCPU-minutes."]}}